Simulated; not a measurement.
{"formula": "BiSbOSe2", "space_group": "P4/nmm", "property": "Mössbauer parameters", "of": {"nucleus": "121Sb"}, "method": {"name": "r²SCAN+rVV10", "program": "dft", "known_error": "In our tests its isomer shifts missed 16 measured ones by 0.5 mm/s on average, and its quadrupole couplings missed 83 measured ones of various elements, three of them Sb's, by 10% in the median."}, "notes": ["The parameters are for atoms at rest. Velocities are for the γ ray of 37.13 keV. The coupling is eQVzz, for the ground level's tabulated quadrupole moment Q of −543 mb (Stone, IAEA, INDC(NDS)-0833, 2021).", "The isomer shift is against InSb, from the density at the nucleus by a straight line that is fitted to the measured shifts of 16 sites. In our tests that line put InSb itself at +0.47 mm/s, and not at zero. How well it ranks similar crystals hasn't been tested.", "Spin–orbit coupling is left out, which can move the gradients at and beside Bi and Sb. In our tests it moved some heavy elements' by next to nothing, and Bi's in Bi₂Se₃ by over half.", "The remaining notes are on the crystal's structure and ground state.", "The ground state's two gaps alone don't show whether spin–orbit coupling has inverted the bands.", "Without spin–orbit coupling, the gap in r²SCAN+rVV10 of a compound of Pb, Bi or Po can be far wider than the real one, as it is in PbTe and Bi₂Te₃."], "structure": {"origin_choice": 2, "cell": {"a": 3.995, "c": 14.318}, "sites": [["Bi", "2c", 0.25, 0.25, 0.0866], ["Sb", "2c", 0.25, 0.25, 0.6341], ["O", "2a", 0.75, 0.25, 0], ["Se", "2c", 0.25, 0.25, 0.3907], ["Se", "2c", 0.25, 0.25, 0.8115]], "relaxed_in": "r²SCAN+rVV10", "starting_structure": "a calculated one from the Alexandria database"}, "values": {"sites": {"Sb": {"isomer_shift_mm_per_s": -5.7, "quadrupole_coupling_mm_per_s": 4.94, "Vzz_1e21_V_per_m2": -11.3, "asymmetry": 0, "Vzz_axis": "along c (towards a neighbouring Se)"}}}, "ground_state": {"method": "r²SCAN+rVV10", "program": "dft", "energy_above_hull_meV_per_atom": 56, "magnetic_order": "none"}, "notes_on_the_results": {"notes": ["By Löwdin's projections, Sb's valence shell holds 1.85 s and 2.53 p electrons, of which the p orbital along the axis of Vzz holds 0.86 electrons, and the two across it 0.83 each on average. These counts move charge from anions to cations, so they compare only between sites with like neighbours, and to about 0.03 electron. In our tests an imbalance of under 0.2 electron followed the gradient poorly. In a few test crystals an s electron was worth about −19 mm/s of shift, and a p electron +1."]}, "run_times": {"this_property": ["r²SCAN+rVV10 single point with electric field gradients (10 atoms, 196 k-points): 17 s on 4 vCPUs (AMD EPYC).", "r²SCAN+rVV10 single point (10 atoms, 196 k-points): 20 s on 4 vCPUs (AMD EPYC).", "Together these used 2.5 vCPU-minutes."]}}